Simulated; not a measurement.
{"material": "Im-3m Ta(100) on P6₃/m Nb₃Se₄(10-10)", "family": "joints between two conductors", "design": {"substrate": "Nb3Se4", "film": "Ta", "fit": 1}, "method": "One abrupt interface between two stoichiometric slabs in vacuum, at 0 K, with the film strained to the substrate. Indices are on the axes of each space group's standard setting. Each crystal was relaxed beforehand in r²SCAN+rVV10 in VASP. The learned potential PET-MAD ranked its faces and endings, and with D3 chose the arrangement, and but for magnetic metals and some other magnets set the film's thinning and inner displacements and each slab's far face, which DFT holds as they are. r²SCAN+rVV10 in our DFT code (PAW, 480 eV, dipole correction) relaxed up to 6 Å on each side of the interface, and the same atoms of each slab alone, for up to three pairs of endings. The values are those of the pair with the highest work of separation less the cost of its two cuts, which is the potential's less what the bare slabs gain in DFT.", "check_against_measurements": {"summary": "The works were compared with published values for 30 pairs. The 6 pairs of solid elements, whose values rest on estimated surface energies, were 0.27 J/m² off (root mean square), but the 24 of a metal on a carbide, nitride or boride, mostly measured as liquid drops and then raised by 28% (the median by which the solid metals' calculated surface energies exceed their liquids' measured surface tensions), were 1.3 J/m² too high on average, and their differences hardly beat predicting none (1.15 against 1.26 J/m²). The work functions of 41 faces, nearly all of elements, were 0.31 eV off, and 0.11 eV too low on average. Works between other compounds, and the distance, are unchecked. About a fifth of the library was added after this comparison: most of its magnets, ordered alloys and semimetals, every crystal of over 24 atoms, and those with Pr, Nd or a noble gas.", "properties": {"work of separation": {"bar": "missed, with an error in a change of 1.18 J/m², against a bar of 0.45 and 1.44 for predicting no change", "least_change_taken_as_resolved": "1.45 J/m²"}, "contact potential": {"bar": "missed, with an error in a change of 0.41 eV, against a bar of 0.30 and 0.82 for predicting no change", "least_change_taken_as_resolved": "0.45 eV"}}}, "warnings": ["Nothing tests how far the two crystals would react in time, or whether this interface could be grown. Other faces, endings or oxygen contents can give very different values."], "substrate": {"formula": "Nb3Se4", "space_group": "P6_3/m", "lattice_lengths_A": [10.063, 10.063, 3.47], "face": "(10-10)", "cells_in_the_ending": 1, "outer_planes_before_relaxing": "Nb, Se at 0.4 Å, Se at 1.5 Å, Nb at 1.9 Å", "on_the_relaxed_bare_face": "each element's outermost atom lies at a depth of 0.0 Å for Nb and 0.1 Å for Se", "bare_work_function_eV": 3.64}, "film": {"formula": "Ta", "space_group": "Im-3m", "lattice_lengths_A": [3.294, 3.294, 3.294], "face": "(100)", "cells_in_the_ending": 1, "outer_planes_before_relaxing": "Ta, Ta at 1.6 Å", "note": "The lattice lengths are the unstrained crystal's, and the bare levels the strained film's.", "bare_work_function_eV": 4.09}, "fit": "10 cells of Ta(100) on 3 of Nb₃Se₄(10-10), with [013] along [1-210], in 104.7 Å² and 154 atoms; the film is strained by −0.1% and −3.4% in the plane and +2.6% along its normal", "values": {"work_of_separation_J_per_m2": 2.32, "shortest_distance_across_A": 2.55, "contact_potential_eV": 0.45}, "standard_errors": {}, "definitions": {"work_of_separation_J_per_m2": "The energy to part the interface into two relaxed slabs, with the film still strained.", "shortest_distance_across_A": "The shortest distance between an atom of the substrate and one of the film.", "contact_potential_eV": "The film's work function less the substrate's, on the bare faces that join."}, "search": ["the learned potential PET-MAD, with D3's dispersion, relaxed 32 placings of 2 pairs of endings, and has a work of separation of 2.56 J/m² for this one", "Nb₃Se₄ ends, before relaxing and in one cell of its face, in Nb, Se at 0.4 Å, Se at 1.5 Å, Nb at 1.9 Å"], "other_endings": ["in the same DFT with Nb₃Se₄ ending in Se, Se₂ at 0.5 Å, Nb at 0.9 Å, Nb₂ at 1.9 Å, which ranks 0.15 J/m² behind: contact potential −0.92 eV and work of separation 2.16 J/m², with a bare work function of 5.01 eV for Nb₃Se₄ and Ta–Se nearest across (its joined cell's furthest atom, of Se, moved 1.06 Å)"], "bonding": "shortest distance across 2.55 Å (Ta–Se, the film's atom first); contacts within 1.17 times their covalent radii and 0.7 Å of both atoms' shortest: Ta–Se 7.6 per nm² at 2.55–3.29 Å, Ta–Nb 9.5 per nm² at 2.68–3.36 Å", "structure": {"cell_A": [[0.0, 10.063, 0.0], [-10.409, 0.0, 0.0], [0.0, 0.0, 40.96]], "symbols": "Se Se Se Nb Nb Nb Nb Se Se Se Nb Se Se Nb Se Se Se Nb Nb Nb Nb Se Se Se Nb Se Se Nb Se Se Se Nb Nb Nb Nb Se Se Se Nb Se Se Nb Se Se Se Nb Nb Nb Nb Se Se Se Nb Se Se Nb Se Se Se Nb Nb Nb Nb Se Se Se Nb Se Se Nb Se Se Se Nb Nb Nb Nb Se Se Se Nb Se Se Nb Ta Ta Ta Ta Ta Ta Ta Ta Ta Ta Ta Ta Ta Ta Ta Ta Ta Ta Ta Ta Ta Ta Ta Ta Ta Ta Ta Ta Ta Ta Ta Ta Ta Ta Ta Ta Ta Ta Ta Ta Ta Ta Ta Ta Ta Ta Ta Ta Ta Ta Ta Ta Ta Ta Ta Ta Ta Ta Ta Ta Ta Ta Ta Ta Ta Ta Ta Ta Ta Ta", "substrate_atoms": 84, "positions_from_the_learned_potential_A": [[-6.07, 1.86, 6.79], [-4.33, 4.97, 7.11], [-4.33, 8.7, 7.31], [-6.07, 6.86, 7.87], [-4.34, 1.25, 8.58], [-6.07, 3.58, 8.72], [-4.34, 7.92, 9.84], [-6.07, 6.02, 10.25], [-6.07, 9.98, 10.16], [-4.34, 2.94, 10.54], [-4.34, 0.67, 12.14], [-4.34, 8.15, 12.54], [-6.07, 1.92, 13.59], [-6.07, 9.4, 13.99], [-6.07, 7.04, 15.5], [-4.34, 0.0, 15.97], [-4.34, 3.93, 16.03], [-6.07, 2.05, 16.38], [-4.34, 6.41, 17.31], [-6.06, 8.67, 17.53], [-4.35, 2.97, 18.45], [-6.07, 1.08, 18.81], [-6.08, 5.04, 18.88], [-4.32, 8.05, 19.33], [-4.28, 5.75, 20.79], [-4.4, 3.12, 21.23], [-6.18, 7.29, 22.05], [-6.03, 4.71, 22.6], [-2.6, 1.86, 6.79], [-0.86, 4.97, 7.11], [-0.86, 8.7, 7.31], [-2.6, 6.86, 7.87], [-0.87, 1.25, 8.58], [-2.6, 3.58, 8.72], [-0.87, 7.92, 9.84], [-2.6, 6.02, 10.25], [-2.6, 9.98, 10.16], [-0.87, 2.94, 10.54], [-0.87, 0.67, 12.14], [-0.87, 8.15, 12.54], [-2.6, 1.92, 13.59], [-2.6, 9.4, 13.99], [-2.6, 7.04, 15.5], [-0.87, 0.0, 15.97], [-0.87, 3.93, 16.03], [-2.6, 2.05, 16.38], [-0.87, 6.41, 17.31], [-2.59, 8.67, 17.53], [-0.85, 2.94, 18.46], [-2.61, 1.09, 18.81], [-2.59, 4.99, 18.87], [-0.88, 8.03, 19.34], [-0.86, 5.67, 20.79], [-0.73, 2.87, 21.33], [-2.57, 6.93, 22.3], [-2.51, 4.19, 22.58], [-9.54, 1.86, 6.79], [-7.8, 4.97, 7.11], [-7.8, 8.7, 7.31], [-9.54, 6.86, 7.87], [-7.81, 1.25, 8.58], [-9.54, 3.58, 8.72], [-7.81, 7.92, 9.84], [-9.54, 6.02, 10.25], [-9.54, 9.98, 10.16], [-7.81, 2.94, 10.54], [-7.81, 0.67, 12.14], [-7.81, 8.15, 12.54], [-9.54, 1.92, 13.59], [-9.54, 9.4, 13.99], [-9.54, 7.04, 15.5], [-7.81, 0.0, 15.97], [-7.81, 3.93, 16.03], [-9.54, 2.05, 16.38], [-7.81, 6.41, 17.31], [-9.57, 8.67, 17.52], [-7.79, 2.96, 18.45], [-9.52, 1.08, 18.81], [-9.54, 5.0, 18.86], [-7.84, 8.08, 19.3], [-7.87, 5.8, 20.78], [-7.71, 3.13, 21.37], [-9.66, 7.22, 22.2], [-9.49, 4.46, 22.6], [-4.26, 4.41, 34.17], [-2.18, 3.41, 32.67], [-4.26, 4.41, 30.98], [-2.17, 3.41, 29.27], [-4.25, 4.38, 27.62], [-2.1, 3.43, 25.85], [-4.25, 4.45, 24.59], [-1.14, 5.42, 34.17], [-9.46, 4.41, 32.67], [-1.13, 5.42, 30.98], [-9.46, 4.41, 29.27], [-1.09, 5.42, 27.6], [-9.46, 4.41, 25.81], [-1.09, 5.74, 24.22], [-8.42, 6.43, 34.17], [-6.34, 5.42, 32.67], [-8.42, 6.43, 30.98], [-6.34, 5.42, 29.27], [-8.38, 6.4, 27.59], [-6.35, 5.35, 25.93], [-8.21, 6.41, 24.17], [-3.22, 1.4, 34.17], [-1.13, 0.39, 32.67], [-3.22, 1.39, 30.98], [-1.13, 0.39, 29.27], [-3.23, 1.41, 27.58], [-1.15, 0.44, 25.87], [-3.3, 1.51, 24.26], [-0.1, 2.4, 34.17], [-8.42, 1.39, 32.67], [-0.09, 2.4, 30.98], [-8.42, 1.39, 29.27], [-0.1, 2.41, 27.56], [-8.53, 1.28, 25.81], [-0.25, 2.36, 24.09], [-7.38, 3.41, 34.17], [-5.3, 2.4, 32.67], [-7.38, 3.41, 30.98], [-5.3, 2.4, 29.27], [-7.42, 3.35, 27.57], [-5.37, 2.31, 25.88], [-7.53, 3.17, 24.23], [-2.18, 8.44, 34.17], [-0.09, 7.43, 32.67], [-2.17, 8.44, 30.98], [-0.09, 7.43, 29.27], [-2.18, 8.51, 27.62], [-0.04, 7.47, 25.99], [-2.22, 8.58, 24.3], [-9.46, 9.45, 34.17], [-7.38, 8.44, 32.67], [-9.46, 9.44, 30.98], [-7.38, 8.44, 29.27], [-9.47, 9.46, 27.62], [-7.38, 8.41, 25.88], [-9.65, 9.24, 24.19], [-6.34, 0.39, 34.17], [-4.26, 9.44, 32.67], [-6.34, 0.39, 30.98], [-4.25, 9.44, 29.27], [-6.37, 0.36, 27.57], [-4.28, 9.48, 25.86], [-6.44, 0.28, 24.32], [-5.3, 7.43, 34.17], [-3.22, 6.43, 32.67], [-5.3, 7.43, 30.98], [-3.21, 6.43, 29.27], [-5.29, 7.44, 27.61], [-3.13, 6.49, 26.06], [-5.13, 7.28, 24.35]], "relaxed_positions_A": [[-6.07, 1.86, 6.79], [-4.33, 4.97, 7.11], [-4.33, 8.7, 7.31], [-6.07, 6.86, 7.87], [-4.34, 1.25, 8.58], [-6.07, 3.58, 8.72], [-4.34, 7.92, 9.84], [-6.07, 6.02, 10.25], [-6.07, 9.98, 10.16], [-4.34, 2.94, 10.54], [-4.34, 0.67, 12.14], [-4.34, 8.15, 12.54], [-6.07, 1.92, 13.59], [-6.07, 9.4, 13.99], [-6.07, 7.04, 15.5], [-4.34, 0.0, 15.97], [-4.34, 3.93, 16.03], [-6.07, 2.05, 16.38], [-4.34, 6.41, 17.31], [-6.06, 8.68, 17.53], [-4.35, 2.98, 18.46], [-6.07, 1.1, 18.83], [-6.09, 5.05, 18.9], [-4.3, 8.08, 19.33], [-4.26, 5.77, 20.79], [-4.41, 3.15, 21.27], [-6.07, 7.27, 22.02], [-6.02, 4.71, 22.67], [-2.6, 1.86, 6.79], [-0.86, 4.97, 7.11], [-0.86, 8.7, 7.31], [-2.6, 6.86, 7.87], [-0.87, 1.25, 8.58], [-2.6, 3.58, 8.72], [-0.87, 7.92, 9.84], [-2.6, 6.02, 10.25], [-2.6, 9.98, 10.16], [-0.87, 2.94, 10.54], [-0.87, 0.67, 12.14], [-0.87, 8.15, 12.54], [-2.6, 1.92, 13.59], [-2.6, 9.4, 13.99], [-2.6, 7.04, 15.5], [-0.87, 0.0, 15.97], [-0.87, 3.93, 16.03], [-2.6, 2.05, 16.38], [-0.87, 6.41, 17.31], [-2.59, 8.68, 17.52], [-0.85, 2.96, 18.46], [-2.6, 1.11, 18.84], [-2.57, 5.0, 18.88], [-0.87, 8.04, 19.34], [-0.86, 5.68, 20.81], [-0.77, 2.91, 21.45], [-2.56, 6.97, 22.33], [-2.57, 4.29, 22.64], [-9.54, 1.86, 6.79], [-7.8, 4.97, 7.11], [-7.8, 8.7, 7.31], [-9.54, 6.86, 7.87], [-7.81, 1.25, 8.58], [-9.54, 3.58, 8.72], [-7.81, 7.92, 9.84], [-9.54, 6.02, 10.25], [-9.54, 9.98, 10.16], [-7.81, 2.94, 10.54], [-7.81, 0.67, 12.14], [-7.81, 8.15, 12.54], [-9.54, 1.92, 13.59], [-9.54, 9.4, 13.99], [-9.54, 7.04, 15.5], [-7.81, 0.0, 15.97], [-7.81, 3.93, 16.03], [-9.54, 2.05, 16.38], [-7.81, 6.41, 17.31], [-9.56, 8.68, 17.52], [-7.79, 2.97, 18.45], [-9.53, 1.1, 18.84], [-9.53, 5.01, 18.89], [-7.82, 8.09, 19.31], [-7.86, 5.82, 20.82], [-7.75, 3.17, 21.45], [-9.61, 7.26, 22.22], [-9.53, 4.55, 22.68], [-4.37, 4.43, 34.29], [-2.29, 3.42, 32.8], [-4.37, 4.42, 31.1], [-2.29, 3.42, 29.39], [-4.37, 4.39, 27.71], [-2.21, 3.42, 25.98], [-4.3, 4.42, 24.71], [-1.25, 5.43, 34.29], [-9.58, 4.42, 32.8], [-1.25, 5.43, 31.1], [-9.57, 4.42, 29.39], [-1.21, 5.42, 27.71], [-9.58, 4.42, 25.97], [-1.18, 5.77, 24.38], [-8.54, 6.44, 34.29], [-6.45, 5.43, 32.8], [-8.53, 6.44, 31.1], [-6.45, 5.43, 29.39], [-8.5, 6.4, 27.72], [-6.45, 5.38, 26.04], [-8.35, 6.46, 24.37], [-3.33, 1.41, 34.29], [-1.25, 0.4, 32.8], [-3.33, 1.4, 31.1], [-1.25, 0.4, 29.39], [-3.34, 1.42, 27.7], [-1.25, 0.45, 26.02], [-3.41, 1.43, 24.4], [-0.21, 2.41, 34.29], [-8.54, 1.4, 32.8], [-0.21, 2.41, 31.1], [-8.53, 1.41, 29.39], [-0.21, 2.41, 27.69], [-8.59, 1.31, 25.98], [-0.27, 2.39, 24.19], [-7.5, 3.42, 34.29], [-5.41, 2.41, 32.8], [-7.49, 3.42, 31.1], [-5.41, 2.41, 29.39], [-7.52, 3.39, 27.68], [-5.47, 2.33, 26.0], [-7.64, 3.22, 24.33], [-2.29, 8.45, 34.29], [-0.21, 7.44, 32.8], [-2.29, 8.45, 31.1], [-0.2, 7.44, 29.39], [-2.29, 8.47, 27.75], [-0.16, 7.49, 26.11], [-2.34, 8.61, 24.42], [-9.58, 9.46, 34.29], [-7.49, 8.45, 32.8], [-9.57, 9.46, 31.1], [-7.49, 8.45, 29.39], [-9.57, 9.46, 27.72], [-7.48, 8.42, 26.05], [-9.73, 9.34, 24.33], [-6.46, 0.4, 34.29], [-4.37, 9.46, 32.8], [-6.45, 0.4, 31.1], [-4.37, 9.46, 29.39], [-6.46, 0.38, 27.69], [-4.38, 9.47, 26.06], [-6.51, 0.25, 24.46], [-5.42, 7.44, 34.29], [-3.33, 6.44, 32.8], [-5.41, 7.44, 31.1], [-3.33, 6.44, 29.39], [-5.4, 7.43, 27.74], [-3.27, 6.49, 26.15], [-5.31, 7.35, 24.46]], "largest_force_eV_per_A": 0.063}, "run_times": ["structure search with the learned potential PET-MAD and D3 (154 atoms): 215 s on 16 vCPUs (AMD EPYC).", "r²SCAN+rVV10 relaxation of a slab in our DFT code, 5 runs (70 to 154 atoms): 41 to 1,161 s each on 16 vCPUs (Intel Xeon).", "r²SCAN+rVV10 single point of a slab in our DFT code, 2 runs (154 atoms): 301 to 305 s each on 60 vCPUs (Intel Xeon).", "r²SCAN+rVV10 single point of a slab in our DFT code, 3 runs (70 to 84 atoms): 40 to 191 s each on 16 vCPUs (Intel Xeon)."]}